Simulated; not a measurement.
{"formula": "MgBe2S3", "space_group": "Cc", "property": "point defect", "of": {"defect": "Li on Mg's site"}, "method": {"name": "DD-RSH-CAM supercell at one k-point, with the atoms held where r²SCAN left them after a search in PBEsol, and corrected for its size", "program": "VASP 6.6.1, with our DFT code for the band gap and the permittivities, and pydefect 0.10.1 for the correction", "known_error": "Four deep acceptors' levels were 0.4 to 1.2 eV deeper than measured."}, "notes": ["Charges from +1 to −1 were calculated, in a supercell of 48 atoms whose images lie 9.5 Å apart. There, at one mean-value k-point, away from Γ, VASP relaxed ten defect structures with PBEsol, and then, with r²SCAN, the best at each charge that the defect held. A relaxation stops, often at its first step in the second functional, once it is predicted to gain under 4 meV more in the first or 8 meV in the second, and that gain is counted. One that runs out of steps may have up to 50 meV left. The size correction (after Kumagai and Oba) uses a static permittivity of 7.2 to 7.5 by axis.", "This Li has no valence electron left to give once the defect's charge is −1, so at +1 the further holes are on the host's atoms. Only the nearest neighbours are listed, so longer bonds may be left out.", "The remaining notes are on the crystal's structure and ground state.", "The gap in r²SCAN is typically 20 to 30% too narrow, by our tests."], "caution": "Some of these results are doubtful; see the notes after them.", "structure": {"cell": {"a": 6.264, "b": 10.977, "c": 6.203, "beta": 108.31}, "sites": [["Mg", "4a", 0, 0.0883, 0], ["Be", "4a", 0.0028, 0.4168, 0.994], ["Be", "4a", 0.4956, 0.243, 0.9931], ["S", "4a", 0.3538, 0.3978, 0.0944], ["S", "4a", 0.3583, 0.2302, 0.627], ["S", "4a", 0.4072, 0.0803, 0.1303]], "relaxed_in": "r²SCAN", "starting_structure": "a calculated one from the Alexandria database"}, "values": {"host_band_gap_eV": 4.88, "stable_charges": [1, -1], "transition_levels": [{"charges": "+1/-1", "above_valence_band_eV": 1.16, "below_conduction_band_eV": 3.71}]}, "ground_state": {"method": "r²SCAN", "program": "our DFT code", "energy_above_hull_meV_per_atom": 66, "magnetic_order": "none"}, "notes_on_the_results": {"notes": ["VASP then ran DD-RSH-CAM on three of the defect's structures and on the perfect cell, with the atoms held. Those are the states that were stable in r²SCAN or might become so, and the hybrid hasn't tested any other charge. The valence-band top is the perfect cell's highest level, moved by r²SCAN's step from its k-point to the true top, and the gap of 4.9 eV is DD-RSH-CAM's by our DFT code. DD-RSH-CAM's share of exact exchange falls from 100% at short range to 22% at long range, which is the inverse of the crystal's electronic permittivity, and is half way between at 0.4 Å.", "As the Fermi level rises through the gap, the defect's charge goes from +1 to −1. (+1/−1) lies 1.16 eV above the valence-band top and 3.71 eV below the conduction-band bottom. It takes more than one electron at once (negative U), and there the charge 0 lies 0.22 eV higher.", "Counting from the valence-band top, the study from r²SCAN's energies, in HSE06's gap of 4.1 eV, has (+1/0) unsettled at 0.31 eV; (0/−1) at 0.97 eV. That puts (0/−1) 3.14 eV below HSE06's conduction-band bottom. That study's energy at a charge of 0 isn't plain r²SCAN's, whose self-interaction tends to spread a carrier. The trapped hole's energy is taken from its orbital, as calculated in the same structure without that carrier.", "At a charge of −1, it has 4 S at 2.33 to 2.39 Å, where Mg had 4 S at 2.40 to 2.43 Å. At a charge of +1, it has 4 S at 2.34 to 2.57 Å, where Mg had 4 S at 2.40 to 2.43 Å, and one S atom has moved 1.3 Å off its site, and two S have formed a bond of 2.10 Å.", "With self-interaction taken out, the study in r²SCAN traps a hole 0.97 eV from the valence-band top, at a charge of 0. Methods can differ by half an eV or more on such a carrier, even on one structure."]}, "run_times": {"this_property": ["Our DFT code, r²SCAN DFPT permittivity and Born charges with their ground state (12 atoms, 60 k-points, further k-points of its own for the field's response): 15 s on 4 vCPUs (AMD EPYC 9R45).", "Our DFT code, RPA@r²SCAN dielectric matrix at one q-point with its ground state (12 atoms, 3 k-points, 845 empty bands, 150 eV screening cutoff): 11 s on 16 vCPUs (AMD EPYC).", "Our DFT code, DD-RSH-CAM single point (12 atoms, 3×3×3 k-mesh): 21 s on 16 vCPUs (Intel Xeon).", "Our DFT code, DD-RSH-CAM's screened stand-in single point with band energies (12 atoms, 3×3×3 k-mesh, bands at 2 k-points): 39 s on 16 vCPUs (AMD EPYC).", "Our DFT code, r²SCAN single point (12 atoms, 60 k-points): 6 s on 4 vCPUs (AMD EPYC).", "Our DFT code, HSE06 single point with band energies (12 atoms, 3×3×3 k-mesh, bands at 2 k-points): 29 s on 16 vCPUs (AMD EPYC).", "Our DFT code, r²SCAN single point with band energies (12 atoms, 108 k-points, bands at 4 k-points): 7 s on 16 vCPUs (Intel Xeon).", "Our DFT code, r²SCAN DFPT Γ-point phonons, permittivity and Born charges with their ground state (12 atoms, 60 k-points, further k-points of its own for the field's response): 31 s on 16 vCPUs (Intel Xeon).", "pydefect, finite-size charge corrections, 18 runs: 2 s each on 4 vCPUs, summing to 36 s.", "Its runs, timed or not, include those on the perfect crystal, and the semilocal search for the defect's structures."]}}